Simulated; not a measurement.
{"formula": "NiPtCuGa", "space_group": "F-43m", "property": "optical response and colour of a metal", "method": {"name": "r²SCAN", "program": "dft", "known_error": "In our tests on 21 metals, its reflectance near 633 nm missed the measured one by 4 percentage points in the median, but by 19 to 28 in copper, TiN and AuAl₂, and in an earlier test by 38 in VN."}, "notes": ["The spectrum is that of independent particles, without local fields or spin–orbit coupling. The free electrons' damping isn't calculated, but taken as 0.1 eV. The transitions between bands are smeared by 0.1 eV, and their lifetimes, which would smooth peaks and dips, are left out.", "A reflectance is a flat surface's at normal incidence, and the colour is that of its mirror reflection in daylight. They and ε are means over polarisations. The film is free-standing and has that mean ε, and the sunlight is AM1.5G. The sphere is far smaller than the wavelength, and a value for a range is a mean over photon energy. The dip is the lowest clear local minimum from 390 to 750 nm, and its place is only rough.", "r²SCAN puts the filled d bands of Cu too high, so any transitions from them begin too low, in a true metal by some tenths of an eV. These are the figures of the magnetic order that is given, and can change much with that order. The plasma energy and colour can be far off if the moments are false.", "The lowest plasmon is taken as the first energy at which ε₁ rises through zero with an ε₂ under 2, or under 5 if that zero is sharp. The strongest peak of energy loss can lie far higher. Over 8 eV ε₁ often grazes zero, so the plasmon can be many eV wide, and another zero could have counted. Its energy hasn't been tested against measurement."], "caution": "The crystal's structure or ground state is in some doubt; see the notes after the results.", "structure": {"cell": {"a": 5.89}, "sites": [["Ni", "4a", 0, 0, 0], ["Pt", "4b", 0.5, 0.5, 0.5], ["Cu", "4c", 0.25, 0.25, 0.25], ["Ga", "4d", 0.75, 0.75, 0.75]], "relaxed_in": "r²SCAN", "starting_structure": "a calculated one from the Open Quantum Materials Database"}, "values": {"unscreened_plasma_energy_of_free_electrons_eV": 6.34, "lowest_plasmon_eV": 14.54, "interband_onset_eV": null, "reflectance_percent": {"450 nm": 52, "550 nm": 55, "633 nm": 51, "650 nm": 52}, "permittivity_at_633_nm": {"ε1": -1.7, "ε2": 15}, "dip_in_reflectance": {"wavelength_nm": 620, "reflectance_percent": 51}, "interband_ε2": {"0.5 eV": 42, "0.75 eV": 18, "1 eV": 18, "1.25 eV": 19, "1.5 eV": 17, "2 eV": 15, "3 eV": 9.4, "5 eV": 7.0}, "plasmonic_quality_−ε1/ε2_at_633_nm": 0.12, "colour_CIELAB": {"L*": 79, "a*": -4, "b*": 2, "C*": 5}, "sunlight_absorbed_by_an_opaque_piece_percent": 37, "daylight_through_a_10_nm_film_percent": 27, "absorption_of_a_small_sphere_in_water_um2_per_um3": {"400 to 700 nm": 21, "700 to 1350 nm": 6.4}, "mean_interband_ε2_from_800_to_2500_nm": 20}, "ground_state": {"method": "r²SCAN", "program": "dft", "energy_above_hull_meV_per_atom": 36, "magnetic_order": "ferromagnetic", "kind_of_order_is_decided_in_this_method": false}, "notes_on_the_results": {"notes": ["The mean ε₁ first rises through zero at 3.76 eV, but with an ε₂ of 6.8 that is too damped to count as a plasmon. The lowest zero that is sharp, or has little loss, is the plasmon at 14.54 eV.", "Up to 8 eV, the mean ε₂ of the transitions between bands has local peaks of 17 at 2.2 eV and 8.7 at 6.2 eV. It is already over 1 at 0.3 eV, the lowest energy that is looked at, so no onset is given. A clear window, in which it stays under 1 just above the plasmon, is looked for only where the plasmon lies under 5 eV.", "The absorption of a small sphere of it in water has no strong, clear peak between 0.5 and 5 eV, but rises to 58 μm² per μm³ by 5 eV. The sphere's plasmon needs ε₁ near −3.5 and a small ε₂.", "The remaining notes are on the crystal's structure and ground state.", "Another structure of this formula, one from Alexandria in space group Pmmm, lies 36 meV per atom below the crystal.", "The magnetic order is undecided, since the lowest states are too close to rank with confidence. DFT often gives a metal weak moments that the real one lacks, so this one's may not be real."]}, "run_times": {"this_property": ["r²SCAN single point with independent-particle optics (4 atoms, 16×16×16 k-mesh, 63 bands, k·p interpolation between the k-points, spin-polarised): 74 s on 4 vCPUs (AMD EPYC)."]}}